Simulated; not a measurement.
{"material": "amorphous SiO₂/largely crystalline HfO₂ with an oxide layer of 75% Li and 25% Na", "family": "dipole layers between amorphous silica and largely crystalline hafnia", "design": {"dopant": "Li", "codopant": "Na", "share": 25}, "added_cations_1e14_per_cm2": {"Li": 5.44, "Na": 1.81}, "method": "Learned potentials made this structure. NEP89 quenched the two films, and PET-MAD relaxed them, and then, with every mass set to 25 u, melted the middle of the stack at 5000 K, held it at 3200 K for 4.5 ps, cooled it to 1400 K in 9 ps and then to 100 K, and relaxed it. r²SCAN at 500 eV (PAW, Γ point, dipole correction) then relaxed it for up to 12 steps, towards 0.12 eV/Å. Atoms tagged 0 stayed where the potentials put them, and those tagged 2 moved as one body. The undoped stacks' and crystalline oxides' values were calculated beforehand in the DFT code, with the same PAW files. A threshold shift is the vacuum step of a blank, which is the same stack with a layer of HfO₂, less this stack's.", "check_against_measurements": "This method missed its check: for six elements, differences between mean shifts were 0.32 V off, where 0.25 was allowed and predicting no change gives 0.44. That supports a large change's direction, and not its size. The other quantities are unchecked. No measured shift was compared for Li. No measured shift was compared for Na.", "limits": "There is no silicon channel, gate metal or fixed charge, and the layer was put at the interface by hand. The potentials have no explicit long-range electrostatics. PET-MAD's energies favour large dipoles more than r²SCAN's do, so it probably exaggerates differences between layers. The slab's free faces can set its gap. The melt's height is fixed by an assumed volume for each oxide, which the added thickness mostly repeats.", "note": "This is one small glass. Its step scatters from glass to glass by 0.6 to 1.2 V, depending on the layer, so only the mean of many is a prediction. A state's shares are as the DFT code divides it among the atoms, and another division would give other shares.", "zero_of_the_shifts": "The blank only adds HfO₂ to HfO₂, which should shift nothing, yet its vacuum step lies 0.26 ± 0.05 V from that of the stack with no layer, for an unknown cause. So the zero of these shifts is unsure by about that much, and those from the blank were mostly more negative than the measured ones.", "threshold_shift_of_all_cells_V": {"mean": -1.028, "standard_error": 0.078, "cells": 127, "mean_from_the_stack_with_no_layer": -0.762}, "r2SCAN": {"vacuum_step_hafnia_less_silica_eV": -1.621, "slab_gap_eV": 4.092, "highest_filled_state_shares": {"O": 0.91, "Si": 0.02, "Hf": 0.0, "Na": 0.01, "Li": 0.06}, "lowest_empty_state_shares": {"O": 0.4, "Si": 0.0, "Hf": 0.6, "Na": 0.0, "Li": 0.0}, "threshold_shift_V": -0.019, "largest_force_left_eV_per_angstrom": 1.179, "dopants": {"Li": {"effective_coordination_number": 3.09, "oxygen_bond_angstrom": 1.94, "share_of_its_oxygens_on_Si": 0.87, "share_of_its_oxygens_on_Hf": 0.4}, "Na": {"effective_coordination_number": 4.02, "oxygen_bond_angstrom": 2.308, "share_of_its_oxygens_on_Si": 0.78, "share_of_its_oxygens_on_Hf": 0.44}}, "Si_O_Si_bridges": 42, "oxygens_on_one_Si": 12, "O_O_bonds": 0}, "HSE06_on_that_structure": {"vacuum_step_hafnia_less_silica_eV": -1.752, "slab_gap_eV": 5.193}, "structure_from_the_learned_potentials": {"cell_angstrom": [10.5, 10.5, 28.0], "elements": "O O Si O Si O Si O O O O Si O Si O O Si O O O O O O Si O O O O Si O O O Si Si Si O O Si O O Si O Si O O Si Si O O Si O Si Si O Si Si O O O O O O O O O O O Si O O Si Si O O Hf Hf O O O Hf Hf O O O O Hf Hf O Hf O Hf Hf O O O O O O O Hf Hf O O O O O O O O O Hf Hf O O O Hf Hf O O Hf O Hf O O O O Hf O Hf Hf O Hf Hf O O O O O Hf O Hf O O O O Na Na O Li Li Li Li Li Li O O", "tags": "000011001110110101010000001100001000010110110011101011110100011001001010111221221112122122212111212211112111122112121222212221112221122212121221111111111111", "positions_angstrom": [[2.664, 7.051, 7.669], [5.564, 3.476, 8.14], [6.219, 0.589, 7.17], [2.446, 10.055, 9.08], [1.778, 4.586, 14.453], [7.542, 9.853, 10.318], [6.163, 3.412, 6.639], [1.375, 8.033, 5.636], [7.371, 8.498, 12.626], [7.104, 7.102, 10.442], [10.192, 7.468, 12.499], [8.824, 4.387, 7.458], [3.146, 8.703, 12.375], [5.622, 2.89, 11.835], [7.292, 1.156, 8.282], [1.028, 5.82, 10.859], [5.41, 6.345, 6.146], [3.724, 7.224, 9.945], [6.736, 7.254, 5.837], [9.9, 10.484, 9.544], [0.376, 8.959, 7.887], [8.032, 5.595, 8.137], [9.531, 3.603, 8.698], [0.558, 3.048, 8.72], [3.46, 4.846, 8.718], [6.916, 9.828, 6.436], [0.782, 3.462, 15.08], [4.644, 3.44, 10.603], [0.179, 8.973, 6.289], [4.008, 6.889, 5.452], [3.392, 2.081, 8.74], [5.607, 4.732, 5.822], [0.737, 4.336, 11.432], [7.649, 8.38, 6.628], [3.836, 6.4, 8.596], [9.908, 4.815, 6.317], [5.872, 1.86, 6.173], [6.868, 8.635, 14.163], [5.21, 6.528, 7.745], [0.94, 8.551, 10.481], [8.571, 2.778, 11.846], [7.77, 8.082, 8.238], [4.049, 7.749, 11.452], [9.564, 6.928, 9.829], [9.162, 8.438, 5.99], [3.307, 0.58, 8.118], [8.124, 6.843, 9.179], [7.128, 3.573, 11.677], [9.697, 3.997, 11.787], [0.934, 4.253, 6.212], [1.701, 4.332, 12.786], [4.21, 3.451, 9.004], [8.329, 0.574, 9.577], [4.451, 6.458, 12.303], [0.796, 9.612, 9.275], [6.867, 8.615, 11.08], [0.987, 2.714, 5.59], [5.626, 1.336, 12.103], [1.383, 4.032, 7.741], [1.86, 5.415, 5.578], [4.829, 0.07, 7.866], [1.127, 3.221, 10.251], [8.559, 1.853, 10.503], [2.594, 0.757, 6.663], [7.766, 3.491, 6.658], [5.1, 3.713, 13.154], [0.278, 0.039, 5.782], [2.464, 6.873, 6.049], [5.282, 8.85, 11.114], [0.528, 1.597, 7.972], [0.151, 7.209, 11.016], [1.073, 1.298, 6.442], [4.992, 5.35, 16.788], [2.669, 7.254, 17.662], [8.6, 5.148, 18.454], [2.419, 8.703, 22.127], [0.948, 8.706, 20.734], [1.281, 6.075, 15.057], [8.919, 8.714, 20.527], [2.421, 1.701, 22.127], [8.978, 8.631, 18.348], [9.986, 10.425, 18.841], [7.68, 6.952, 17.837], [1.273, 10.455, 22.548], [9.786, 1.763, 16.84], [2.42, 5.199, 22.125], [10.336, 3.453, 21.012], [0.828, 0.153, 15.108], [7.673, 5.205, 22.111], [3.718, 6.952, 22.497], [5.083, 6.954, 21.022], [3.574, 1.528, 18.382], [3.716, 10.452, 22.502], [7.555, 3.474, 18.248], [10.429, 8.575, 16.947], [5.406, 8.802, 16.895], [8.92, 1.704, 20.529], [7.601, 0.1, 17.746], [0.951, 5.202, 20.728], [5.08, 10.454, 21.024], [3.748, 5.317, 18.344], [6.701, 5.288, 14.982], [4.898, 0.018, 18.95], [6.432, 2.214, 15.483], [3.665, 8.708, 20.541], [8.747, 1.934, 13.172], [10.104, 6.948, 18.882], [4.37, 3.419, 18.806], [5.532, 7.773, 14.499], [6.195, 8.705, 20.728], [5.084, 3.453, 21.021], [0.543, 3.428, 17.068], [10.033, 3.466, 18.917], [6.197, 1.702, 20.735], [9.844, 5.196, 16.907], [10.338, 6.954, 21.01], [3.999, 8.727, 18.331], [8.97, 6.957, 22.479], [6.527, 10.452, 22.546], [7.672, 8.705, 22.113], [8.923, 5.206, 20.526], [6.316, 6.864, 16.199], [1.273, 3.454, 22.548], [8.968, 10.456, 22.49], [3.669, 1.7, 20.541], [1.751, 1.957, 17.661], [0.789, 0.124, 16.974], [2.515, 10.057, 17.924], [7.674, 1.703, 22.117], [10.335, 10.456, 21.014], [3.717, 3.449, 22.497], [6.087, 0.397, 16.382], [8.591, 1.767, 18.433], [6.197, 5.205, 20.727], [6.528, 3.457, 22.542], [1.275, 6.951, 22.543], [4.872, 6.932, 18.968], [8.968, 3.455, 22.482], [0.892, 6.665, 16.983], [3.669, 5.2, 20.541], [5.336, 3.87, 15.156], [0.951, 1.705, 20.732], [6.529, 6.956, 22.541], [7.924, 7.885, 15.162], [3.308, 4.374, 14.888], [6.591, 5.706, 12.609], [1.122, 9.299, 13.168], [6.635, 10.179, 14.579], [9.412, 7.206, 14.076], [7.014, 1.296, 13.641], [3.711, 4.789, 12.373], [10.146, 1.701, 14.475], [4.474, 10.36, 12.011], [3.835, 7.496, 13.812], [4.375, 1.32, 16.636], [1.864, 4.873, 17.691]]}, "structure_after_r2SCAN": {"cell_angstrom": [10.5, 10.5, 28.0], "elements": "O O Si O Si O Si O O O O Si O Si O O Si O O O O O O Si O O O O Si O O O Si Si Si O O Si O O Si O Si O O Si Si O O Si O Si Si O Si Si O O O O O O O O O O O Si O O Si Si O O Hf Hf O O O Hf Hf O O O O Hf Hf O Hf O Hf Hf O O O O O O O Hf Hf O O O O O O O O O Hf Hf O O O Hf Hf O O Hf O Hf O O O O Hf O Hf Hf O Hf Hf O O O O O Hf O Hf O O O O Na Na O Li Li Li Li Li Li O O", "tags": "000011001110110101010000001100001000010110110011101011110100011001001010111221221112122122212111212211112111122112121222212221112221122212121221111111111111", "positions_angstrom": [[2.664, 7.051, 7.669], [5.564, 3.476, 8.14], [6.219, 0.589, 7.17], [2.446, 10.055, 9.08], [1.612, 4.049, 14.168], [7.586, 9.841, 10.394], [6.163, 3.412, 6.639], [1.375, 8.033, 5.636], [7.583, 8.586, 12.82], [7.32, 7.099, 10.52], [10.06, 7.628, 12.347], [8.824, 4.387, 7.458], [3.244, 8.512, 12.438], [5.532, 2.802, 11.864], [7.292, 1.156, 8.282], [0.926, 5.785, 10.968], [5.41, 6.345, 6.146], [3.802, 7.33, 9.878], [6.736, 7.254, 5.837], [9.921, 10.468, 9.574], [0.376, 8.959, 7.887], [8.032, 5.595, 8.137], [9.531, 3.603, 8.698], [0.558, 3.048, 8.72], [3.46, 4.846, 8.718], [6.916, 9.828, 6.436], [0.362, 3.054, 14.432], [4.562, 3.399, 10.639], [0.179, 8.973, 6.289], [4.008, 6.889, 5.452], [3.392, 2.081, 8.74], [5.607, 4.732, 5.822], [0.662, 4.254, 11.38], [7.649, 8.38, 6.628], [3.836, 6.4, 8.596], [9.908, 4.815, 6.317], [5.872, 1.86, 6.173], [6.604, 8.458, 14.101], [5.21, 6.528, 7.745], [1.013, 8.509, 10.45], [8.413, 2.772, 11.767], [7.77, 8.082, 8.238], [4.139, 7.611, 11.442], [9.692, 6.921, 9.667], [9.162, 8.438, 5.99], [3.307, 0.58, 8.118], [8.198, 6.847, 9.159], [6.983, 3.573, 11.61], [9.625, 3.904, 11.772], [0.934, 4.253, 6.212], [1.787, 4.013, 12.528], [4.21, 3.451, 9.004], [8.337, 0.542, 9.577], [4.322, 6.172, 12.104], [0.82, 9.589, 9.271], [7.057, 8.566, 11.222], [0.987, 2.714, 5.59], [5.531, 1.244, 12.074], [1.383, 4.032, 7.741], [1.86, 5.415, 5.578], [4.829, 0.07, 7.866], [1.109, 3.178, 10.221], [8.53, 1.871, 10.433], [2.594, 0.757, 6.663], [7.766, 3.491, 6.658], [5.051, 3.511, 13.312], [0.278, 0.039, 5.782], [2.464, 6.873, 6.049], [5.457, 8.631, 11.362], [0.528, 1.597, 7.972], [0.126, 7.219, 10.97], [1.073, 1.298, 6.442], [4.003, 5.22, 16.012], [1.785, 6.9, 17.175], [7.767, 4.84, 17.554], [1.611, 8.392, 21.294], [0.14, 8.395, 19.9], [1.17, 5.563, 14.67], [8.111, 8.403, 19.693], [1.612, 1.39, 21.293], [8.241, 8.333, 17.448], [9.326, 10.053, 17.973], [6.87, 6.716, 17.627], [0.465, 10.144, 21.714], [9.045, 1.433, 16.054], [1.612, 4.888, 21.291], [9.528, 3.142, 20.178], [0.049, -0.21, 14.329], [6.865, 4.894, 21.278], [2.91, 6.641, 21.664], [4.274, 6.643, 20.188], [2.802, 1.299, 17.559], [2.908, 10.141, 21.669], [6.582, 3.23, 17.805], [9.883, 8.24, 16.067], [4.392, 8.435, 16.134], [8.111, 1.393, 19.696], [6.815, -0.369, 17.431], [0.143, 4.891, 19.895], [4.272, 10.142, 20.19], [2.836, 5.009, 17.598], [6.412, 4.855, 15.598], [4.105, -0.29, 18.072], [6.31, 1.708, 15.706], [2.857, 8.396, 19.708], [8.378, 1.887, 13.061], [9.375, 6.577, 18.015], [3.642, 3.143, 17.955], [5.66, 7.159, 14.15], [5.387, 8.394, 19.894], [4.276, 3.142, 20.187], [-0.272, 3.111, 16.312], [9.141, 3.142, 18.073], [5.389, 1.391, 19.901], [9.133, 4.877, 16.029], [9.53, 6.643, 20.176], [3.045, 8.379, 17.614], [8.162, 6.646, 21.646], [5.719, 10.14, 21.712], [6.864, 8.394, 21.279], [8.115, 4.895, 19.693], [5.493, 6.596, 16.151], [0.464, 3.143, 21.714], [8.16, 10.145, 21.656], [2.861, 1.389, 19.707], [0.974, 1.658, 16.971], [0.021, -0.169, 16.258], [1.823, 9.824, 16.984], [6.866, 1.392, 21.284], [9.526, 10.145, 20.181], [2.909, 3.138, 21.663], [5.314, -0.114, 16.112], [7.639, 1.539, 17.506], [5.389, 4.894, 19.893], [5.72, 3.146, 21.709], [0.467, 6.64, 21.709], [4.182, 6.637, 18.086], [8.159, 3.144, 21.649], [0.116, 6.311, 16.226], [2.861, 4.889, 19.707], [4.921, 3.342, 15.283], [0.143, 1.394, 19.899], [5.721, 6.644, 21.707], [7.362, 8.242, 15.521], [2.909, 3.441, 14.828], [6.451, 5.385, 12.925], [1.252, 9.195, 12.835], [5.789, 9.851, 14.213], [9.491, 8.588, 13.768], [6.793, 1.024, 13.616], [3.622, 4.566, 12.059], [9.861, 1.442, 13.886], [4.618, 10.147, 12.355], [3.7, 7.142, 13.69], [3.911, 1.271, 15.919], [0.99, 4.487, 17.144]]}, "run_times": ["melt and quench of 2 cells with the learned potential PET-MAD, 64 runs (156 atoms): 2,222 to 4,991 s each on 4 vCPUs (AMD EPYC, Intel Xeon).", "r²SCAN relaxation, 127 runs (156 atoms): 95 to 758 s each on 16 vCPUs (AMD EPYC, Intel Xeon).", "HSE06 single point, 4 runs (156 atoms): 324 to 595 s each on 16 vCPUs (AMD EPYC, Intel Xeon)."]}